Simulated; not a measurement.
{"molecule": "Ir(acac)(C4H6)", "what": "The cross section and rate for the ionisation of (acetylacetonato)(butadiene)iridium by electrons, with its polarisability, in the gas", "formula": "C9H13IrO2", "ligands": {"acac": "acetylacetonato", "C4H6": "butadiene"}, "about": "Each species is calculated as one molecule in vacuum, in its lowest form found. Molecules are chosen to fill series, and some have never been made.", "series": ["The ions of M(acac)(C4H6), in the gas", "The ions of Ir(C4H6)X, in the gas", "The ions of Ir(acac)L (L neutral), in the gas"], "method": {"structure": "The lowest form found of the neutral, a singlet, from starts that the learned potential OrbMol-v2 proposed. It was relaxed in ωB97X-D3(BJ), in PySCF.", "cross_section": "The binary-encounter-Bethe (BEB) model of Kim and Rudd (Phys. Rev. A 50, 3954), a formula with no fitted constant, on the binding and kinetic energies of Hartree–Fock orbitals from PySCF 2.15.1. Those are in def2-TZVP. The level with the largest share (57%) of the orbital that ωB97X-D3(BJ)'s ion lacks is moved to ωB97M-V's vertical ionisation energy, as is any that lies above that, and the others keep Hartree–Fock's energies, which are often too deep. The rates depend strongly on those levels, so they're rougher than the peak. It's the total over all the ions that a collision gives, but leaves out excitation followed by autoionisation. Orbitals of like energies are listed together. Atoms beyond Ne have that basis uncontracted, and SBKJC core potentials, after Huo and Kim (Chem. Phys. Lett. 319, 576). Ionisation from those cores is left out.", "on_G₀W₀'s_levels": "The same sum, on ωB97X-D3(BJ)'s orbitals in that basis, with their binding energies from PySCF's G₀W₀ (density-fitted, by analytic continuation), and with no level moved. Each estimates a band of the photoelectron spectrum, without spin–orbit coupling, though beyond about 20 eV a real band often breaks up into satellites. Levels that DFT puts deeper than 40 eV only keep DFT's energies, and are marked so. A level's make-up is Löwdin's, in the free atoms' orbitals.", "dipole_and_polarisability": "ωB97M-V without its VV10 term, in PySCF, with all electrons in x2c-TZVPPall and diffuse functions. The polarisability is the electronic part alone, from the dipole in small static fields."}, "checks_against_measurements": ["On 1 measured peak cross section of a transition metal's compound, BEB on Hartree–Fock's levels is off by 0.30 Å² (2.0%), but that is too few to judge. BEB on G₀W₀'s levels is off by 9.7%.", "The rates, and the cross sections away from the peak, aren't checked.", "On 23 measured first photoelectron bands of transition metals' compounds (mostly closed shells), G₀W₀ is off by a mean of 0.25 eV (2.6%) and at most 0.7 eV, which passes the limit of 5% that was set beforehand. Their deeper levels aren't checked.", "On 16 measured polarisabilities (of hydrides, halides, three metallocenes and OsO4), ωB97M-V is off by a mean of 0.31 Å³ (3.6%), which passes the limit of 6% that was set beforehand, as do its trends. It had no case like this one, so this counts as unchecked."], "vertical_ionisation_energy_eV": {"ωB97M-V": 7.15, "PBE0-D3(BJ)": 7.11, "r²SCAN-D4": 7.1, "B2GP-PLYP-D3(BJ)": 7.36}, "Hartree–Fock_orbitals_[binding_eV,kinetic_eV,electrons]": [[8.8, 47.3, 2, "moved to the ionisation energy"], [9.1, 48.6, 2], [9.3, 54.6, 2], [9.9, 46.6, 2], [9.9, 56.2, 2], [10.2, 42.4, 2], [12.3, 35.1, 2], [12.3, 53.0, 2], [13.5, 48.4, 2], [14.0, 46.3, 2], [14.1, 36.1, 2], [14.3, 30.3, 2], [14.5, 37.8, 2], [14.8, 33.3, 2], [15.2, 33.4, 2], [15.4, 29.3, 2], [15.5, 41.0, 2], [16.2, 31.3, 2], [16.4, 47.2, 2], [16.7, 31.5, 4], [18.1, 34.8, 2], [18.8, 29.9, 2], [18.8, 48.7, 2], [19.7, 34.4, 2], [20.3, 52.2, 2], [22.0, 47.3, 2], [23.4, 35.9, 2], [26.3, 38.9, 4], [27.6, 40.1, 2], [29.0, 44.8, 2], [30.2, 39.5, 2], [37.5, 70.2, 4], [65.6, 60.0, 6], [113.0, 45.7, 2], [306.2, 435.9, 18], [559.3, 794.4, 4]], "BEB_cross_section_Å²": {"8 eV": 0.187, "10 eV": 0.859, "12 eV": 2.35, "15 eV": 4.97, "20 eV": 10.8, "30 eV": 19.9, "50 eV": 27.9, "70 eV": 29.8, "100 eV": 29.4, "200 eV": 23.8, "500 eV": 14.2, "1000 eV": 8.64}, "its_peak": {"eV": 78, "Å²": 29.9}, "BEB_rate_coefficient_for_Maxwellian_electrons_m³_per_s": {"kT = 2 eV": {"value": 1.3e-15, "with_the_methods'_highest_and_lowest_ionisation_energies": [1.2e-15, 1.3e-15]}, "kT = 3 eV": {"value": 7.9e-15, "with_the_methods'_highest_and_lowest_ionisation_energies": [7.6e-15, 8e-15]}, "kT = 5 eV": {"value": 4.3e-14, "with_the_methods'_highest_and_lowest_ionisation_energies": [4.2e-14, 4.3e-14]}, "kT = 10 eV": {"value": 2.1e-13, "with_the_methods'_highest_and_lowest_ionisation_energies": [2.1e-13, 2.1e-13]}}, "on_G₀W₀'s_levels": {"G₀W₀_levels_[binding_eV,kinetic_eV,electrons,make-up]": [[7.2, 52.5, 2, "80% Ir 5d"], [7.7, 56.7, 4, "68% Ir 5d"], [8.5, 47.1, 2, "48% C 2p, 24% O 2p"], [9.3, 43.6, 2, "48% C 2p, 42% Ir 5d"], [9.4, 50.0, 2, "52% C 2p, 32% O 2p"], [11.0, 48.0, 4, "48% C 2p, 32% O 2p"], [12.0, 40.5, 2, "53% C 2p, 20% O 2p"], [12.5, 47.5, 2, "52% O 2p, 28% C 2p"], [12.9, 37.5, 2, "62% C 2p"], [13.2, 37.8, 2, "48% C 2p, 21% H 1s"], [13.3, 31.2, 2, "59% C 2p, 35% H 1s"], [13.7, 34.3, 2, "58% C 2p, 31% H 1s"], [14.0, 38.2, 4, "56% C 2p, 22% H 1s"], [14.3, 31.5, 2, "57% C 2p, 34% H 1s"], [14.6, 44.6, 2, "53% C 2p, 32% O 2p"], [15.1, 31.7, 6, "61% C 2p"], [16.2, 35.2, 2, "57% C 2p"], [16.6, 48.8, 2, "39% O 2p, 39% C 2p"], [16.9, 28.4, 2, "58% C 2p, 23% H 1s"], [17.7, 35.5, 2, "34% C 2p, 32% H 1s"], [17.8, 52.5, 2, "43% O 2p"], [19.3, 47.8, 2, "36% C 2p, 27% C 2s"], [20.5, 36.7, 2, "38% C 2s, 32% C 2p"], [22.8, 39.9, 4, "50% C 2s, 26% C 2p"], [23.9, 41.2, 2, "48% C 2s, 22% C 2p"], [24.6, 45.8, 2, "54% C 2s, 22% C 2p"], [25.7, 40.1, 2, "64% C 2s"], [31.4, 70.8, 4, "58% O 2s"], [58.4, 60.6, 4, "98% Ir 5p", "DFT's"], [59.4, 60.2, 2, "98% Ir 5p", "DFT's"], [101.9, 46.7, 2, "97% Ir 5s", "DFT's"], [280.2, 435.5, 18, "99% C 1s", "DFT's"], [523.1, 793.8, 4, "100% O 1s", "DFT's"]], "BEB_cross_section_Å²": {"8 eV": 0.227, "10 eV": 1.69, "12 eV": 3.63, "15 eV": 7.35, "20 eV": 14.7, "30 eV": 25.2, "50 eV": 33.6, "70 eV": 35.3, "100 eV": 34.4, "200 eV": 27.4, "500 eV": 16.2, "1000 eV": 9.81}, "its_peak": {"eV": 74, "Å²": 35.3}, "BEB_rate_coefficient_for_Maxwellian_electrons_m³_per_s": {"kT = 2 eV": 2e-15, "kT = 3 eV": 1.2e-14, "kT = 5 eV": 6e-14, "kT = 10 eV": 2.7e-13}, "agreement": "Its first level, at 7.25 eV, is 1% below ωB97M-V's vertical ionisation energy without its spin–orbit shift. Its peak is 18% above that on Hartree–Fock's levels, and its rate at kT = 3 eV is 48% above theirs."}, "in_ωB97M-V": {"dipole_moment_D": 2.05, "mean_polarisability_Å³": 23.0}, "atoms_in_ωB97X-D3(BJ)_Å": "Ir 0.000 0.000 0.000; C -2.601 -0.772 -3.395; C -2.147 -0.174 -2.085; O -1.013 -0.592 -1.678; C -2.969 0.749 -1.420; C -2.687 1.318 -0.168; C -3.693 2.240 0.478; O -1.633 1.119 0.522; H -1.838 -0.573 -4.164; H -3.569 -0.374 -3.726; H -2.674 -1.865 -3.283; H -3.918 1.008 -1.890; H -4.578 2.403 -0.151; H -3.210 3.205 0.691; H -4.004 1.810 1.442; C 0.846 0.140 1.917; C 1.735 0.652 0.927; C 2.052 -0.215 -0.191; C 1.448 -1.507 -0.206; H 0.984 -0.861 2.342; H 0.409 0.866 2.610; H 2.012 1.709 0.874; H 2.561 0.207 -1.063; H 1.477 -2.054 -1.154; H 1.455 -2.148 0.683", "run_times": ["ωB97X-D3(BJ) relaxations of a neutral species, with its vibrations, and its single points in four functionals and with spin–orbit coupling, and its ions at that structure, its Hartree–Fock orbitals and its dipole in small fields, in PySCF (25 atoms): 2,224 s on 16 vCPUs (AMD EPYC).", "ωB97X-D3(BJ) single points of a neutral and its cation, with the neutral's Hartree–Fock orbitals and G0W0 levels, in PySCF (25 atoms): 265 s on 16 vCPUs (Intel Xeon)."]}